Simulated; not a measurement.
{"formula": "WSb2O6", "space_group": "P-1", "property": "elastic stiffness", "method": {"name": "r²SCAN, from the stresses under strains of about 1% with the atoms relaxed, at 0 K", "program": "dft", "known_error": "In our tests of r²SCAN on semiconductors and insulators without moments, the bulk modulus was typically 6% from the measured one (167 crystals), and the shear modulus 4%, mostly too high (57)."}, "notes": ["The constants are the independent ones, in Voigt's notation, with x along a and y in the plane of a and b.", "The first three moduli are a polycrystal's, as Hill's means of Reuss's and Voigt's bounds, and they give the sound speeds and the Debye temperature. The hydrostatic bulk modulus is a single crystal's, in the limit of zero pressure. The minimum conductivity is Cahill's estimate of what vibrations alone would carry in the same solid fully disordered, at high temperature, and isn't the crystal's.", "An elastically stable crystal can still have unstable vibrations.", "The values leave out spin–orbit coupling.", "The remaining notes are on the crystal's structure and ground state.", "The gap in r²SCAN is typically 20 to 30% too narrow, by our tests."], "values": {"bulk_modulus_GPa": 54.3, "shear_modulus_GPa": 35.5, "young_modulus_GPa": 87.4, "poisson_ratio": 0.23, "elastically_stable": true, "elastic_constants_GPa": {"C11": 97.7, "C12": 39.1, "C13": 21.9, "C22": 93.0, "C23": 27.5, "C33": 126, "C44": 32.8, "C55": 32.7, "C66": 45.1, "C14": 0.0, "C15": 3.5, "C16": 15.2, "C24": 2.6, "C25": 1.3, "C26": 11.5, "C34": -5.7, "C35": -2.7, "C36": -12.7, "C45": 1.0, "C46": -2.5, "C56": -2.8}, "density_g_per_cm3": 6.77, "hydrostatic_bulk_modulus_GPa": 53.7, "bulk_modulus_bounds_GPa": [53.7, 54.8], "shear_modulus_bounds_GPa": [33.7, 37.3], "universal_anisotropy_index": 0.55, "bulk_over_shear_modulus": 1.53, "young_moduli_along_x_y_z_GPa": [76.5, 72.3, 107], "linear_compressibilities_along_x_y_z_per_TPa": [6.86, 6.72, 5.02], "longitudinal_sound_speed_km_per_s": 3.87, "transverse_sound_speed_km_per_s": 2.29, "mean_sound_speed_km_per_s": 2.54, "debye_temperature_K": 311, "minimum_lattice_thermal_conductivity_W_per_m_K": 0.8}, "measured": ["Measured on (SbO)2WO4 (tungstibite, P21212): density 6.9 g/cm³ (single crystal)."], "structure": {"cell": {"a": 7.471, "b": 7.501, "c": 10.252, "alpha": 70.81, "beta": 71.17, "gamma": 83.31}, "sites": [["W", "2i", 0.2277, 0.2714, 0.0107], ["W", "2i", 0.2681, 0.7734, -0.0002], ["Sb", "2i", 0.0683, 0.1255, 0.671], ["Sb", "2i", 0.1279, 0.5683, 0.6682], ["Sb", "2i", 0.3787, 0.9235, 0.3335], ["Sb", "2i", 0.425, 0.374, 0.3319], ["O", "2i", 0.0246, 0.7439, 0.9432], ["O", "2i", 0.0895, 0.7337, 0.1866], ["O", "2i", 0.1241, 0.8023, 0.434], ["O", "2i", 0.1942, 0.3774, 0.5635], ["O", "2i", 0.2424, 0.0895, 0.1852], ["O", "2i", 0.2504, 0.4747, 0.0599], ["O", "2i", 0.2453, 0.0253, 0.9435], ["O", "2i", 0.2659, 0.4031, 0.813], ["O", "2i", 0.3079, 0.1173, 0.4354], ["O", "2i", 0.3833, 0.69, 0.5626], ["O", "2i", 0.4011, 0.7576, 0.8147], ["O", "2i", 0.4749, 0.7541, 0.0577]], "relaxed_in": "r²SCAN", "starting_structure": "a calculated one from the Materials Cloud three-dimensional crystals database, as copied in the data set Massive Atomic Diversity"}, "ground_state": {"method": "r²SCAN", "program": "dft", "energy_above_hull_meV_per_atom": 0, "magnetic_order": "none"}, "run_times": {"this_property": ["r²SCAN relaxation in a fixed cell for the elastic constants, 13 runs (36 atoms, 45 k-points): from 32 s (4 steps) to 68 s (7 steps) on 16 vCPUs (AMD EPYC), summing to 12 min."]}}